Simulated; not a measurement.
{"formula": "C2H13NO12Se2U", "space_group": "P-1", "property": "spin–orbit splittings at the band edges", "method": {"name": "r²SCAN with spin–orbit coupling", "program": "dft", "known_error": "In our tests on 11 semiconductors with no atom heavier than tellurium, r²SCAN's split-off energies were typically 5% under the measured ones (in Carrier and Wei, arXiv:cond-mat/0403409), while its gaps are usually too narrow, and its spin splittings have had only one test against measurement (Sakano et al., arXiv:1205.3005)."}, "notes": ["The bands, and so the gap, were made self-consistent with spin–orbit coupling, with no atom moved.", "The crystal has an inversion, which with time reversal keeps every level twofold, so no band's spins are split.", "Coordinates of k are in the reciprocal axes of the conventional cell.", "The remaining notes are on the crystal's structure and ground state.", "Where empty 5f levels set the gap, that in r²SCAN+rVV10 can be far narrower than a hybrid functional's, and we haven't tested it against measurement.", "With spin–orbit coupling a gap in r²SCAN+rVV10 is usually too narrow, so it needn't be nearer the real one than the gap without."], "caution": "The crystal's structure or ground state is in some doubt; see the notes after the results.", "values": {"r²SCAN_gap_without_the_coupling_eV": 2.94, "r²SCAN_gap_with_the_coupling_eV": 2.56, "valence_top_at": "near k = (0.28, 0.25, 0.09)", "conduction_bottom_at": "Γ", "valence_spin_splitting_meV": 0, "valence_spin_splitting_coefficient_α_eV_Å": 0, "conduction_spin_splitting_meV": 0, "conduction_spin_splitting_coefficient_α_eV_Å": 0}, "structure": {"cell": {"a": 7.077, "b": 7.424, "c": 12.287, "alpha": 82.22, "beta": 87.3, "gamma": 80.38}, "sites": [["N", "2i", 0.2088, 0.3755, 0.3887], ["H", "2i", 0.0978, 0.3327, 0.9438], ["H", "2i", 0.0857, 0.3187, 0.4033], ["H", "2i", 0.1564, 0.4556, 0.2221], ["H", "2i", 0.1786, 0.5041, 0.4145], ["H", "2i", 0.1932, 0.5142, 0.9633], ["H", "2i", 0.3125, 0.2439, 0.2534], ["H", "2i", 0.3348, 0.3111, 0.9581], ["H", "2i", 0.3136, 0.2997, 0.4396], ["H", "2i", 0.4094, 0.6278, 0.2679], ["H", "2i", 0.4984, 0.4806, 0.1688], ["H", "2i", 0.4337, 0.5814, 0.6937], ["H", "2i", 0.5116, 0.0397, 0.7914], ["H", "2i", 0.4583, 0.0889, 0.6664], ["U", "2i", 0.0686, 1.0259, 0.7462], ["C", "2i", 0.2763, 0.385, 0.2717], ["C", "2i", 0.4473, 0.484, 0.2536], ["O", "2i", 0.0406, 0.2698, 0.7212], ["O", "2i", 0.1913, -0.0259, 0.3614], ["O", "2i", 0.0942, 0.7822, 0.7736], ["O", "2i", 0.1495, 0.6775, 0.5133], ["O", "2i", 0.141, 0.6762, 0.0272], ["O", "2i", 0.2369, 0.9321, 0.1399], ["O", "2i", 0.1698, 0.0215, 0.9268], ["O", "2i", 0.213, 0.3938, 0.9288], ["O", "2i", 0.1977, 1.0047, 0.5707], ["O", "2i", 0.4179, 0.0298, 0.7382], ["O", "2i", 0.4905, 0.7978, 0.4693], ["O", "2i", 0.4842, 0.7868, -0.0146], ["Se", "2i", 0.2589, 0.8539, 0.482], ["Se", "2i", 0.2607, 0.8508, 0.0208]], "relaxed_in": "r²SCAN+rVV10", "starting_structure": "a measured one from the Crystallography Open Database"}, "ground_state": {"method": "r²SCAN+rVV10", "program": "dft", "energy_above_hull_meV_per_atom": 280, "magnetic_order": "none"}, "notes_on_the_results": {"notes": ["Without the coupling, the valence edge at the zone-boundary point k = (0.5, 0.5, 0) has three levels within 153 meV. With it, the second pair of levels there lies 40 meV lower than the first, and the third 212 meV lower. The closest fit to one threefold level has a split-off energy of 131 meV. That doesn't count as a value, since without the coupling another level lies only 40 meV beyond them, and may be among those pairs.", "Without the coupling, the conduction edge isn't a threefold level that lies clear of the other bands, so it gets no split-off energy.", "The remaining notes are on the crystal's structure and ground state.", "The crystal's relaxation moved far from the starting structure.", "Its volume ends 7% smaller and its cell's a ends 6% shorter than in the measured structure from which it began. The calculation leaves out thermal and zero-point expansion.", "The ground state's band edges weren't searched for again with spin–orbit coupling, so its gap with that may be too wide."]}, "run_times": {"this_property": ["r²SCAN single point, 2 runs (62 atoms): 12 s (18 k-points) and 33 s (80 k-points) on 16 vCPUs (AMD EPYC).", "r²SCAN single point with band energies, 2 runs (62 atoms, 18 k-points): 27 s (bands at 52 k-points) and 30 s (bands at 73 k-points) on 16 vCPUs (AMD EPYC).", "r²SCAN+SOC single point with band energies (62 atoms, 18 k-points, with a search for the band edges over many further k-points): 61 s on 16 vCPUs (AMD EPYC).", "Together these used 43 vCPU-minutes."]}}